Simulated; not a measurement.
{"formula": "TiP2O6F2", "space_group": "P-3m1", "property": "infrared spectrum", "method": {"name": "r²SCAN+rVV10, from the harmonic vibrations at Γ and the Born charges, with the response to a field in r²SCAN", "program": "dft", "known_error": "In our tests of r²SCAN on 200 measured infrared and Raman lines of 41 crystals, half of the frequencies were within 1.6% and nine in ten within 7%, soft ones worst, but no intensity was compared with a measurement."}, "notes": ["By symmetry, the optical modes are 4A1g + 5Eg, seen in Raman spectra alone; 4A2u + 5Eu, seen in infrared spectra alone; and A1u + A2g, seen in neither.", "The lines are at their harmonic, transverse frequencies, and a negative one is imaginary. Stability away from Γ wasn't calculated. Only some are described one by one, mostly the strongest. Intensities are areas, averaged over directions and for a mole of the formula as it's written. A relative one has the largest as 100, and is null where symmetry forbids the line. Brackets give the direction of the field that is absorbed. Only the main shares of the kinetic energy are given. A line with no motion named may still stretch bonds.", "The remaining notes are on the crystal's structure and ground state.", "The gap in r²SCAN+rVV10 is typically 20 to 30% too narrow, by our tests."], "caution": "Some of these results are doubtful; see the notes after them.", "structure": {"cell": {"a": 5.239, "c": 5.781}, "sites": [["Ti", "1a", 0, 0, 0], ["P", "2d", "1/3", "2/3", 0.2616], ["O", "6i", 0.173, 0.827, 0.1934], ["F", "2d", "1/3", "2/3", 0.5293]], "relaxed_in": "r²SCAN+rVV10", "starting_structure": "a calculated one, made by putting other elements into a structure from the Materials Project or the Crystallography Open Database and relaxing it with the learned potential PET-OMat"}, "values": {"infrared_active_lines": 9, "strongest_line_cm-1": null, "as_calculated_for_the_unstable_structure": {"strongest_line_cm-1": 1073, "its_intensity_km_per_mol": 8731, "total_intensity_km_per_mol": 15057, "highest_polar_longitudinal_frequency_cm-1": 1297, "lines": [{"frequency_cm-1": -45, "symmetry": "A2g", "relative_intensity": null, "raman_active": false, "kinetic_energy": "O 100%", "motion": "turns PO₃F groups"}, {"frequency_cm-1": -45, "symmetry": "Eg", "relative_intensity": null, "raman_active": true, "kinetic_energy": "O 81%", "motion": "turns PO₃F groups"}, {"frequency_cm-1": 284, "symmetry": "Eu (⊥ c)", "relative_intensity": 34, "raman_active": false, "kinetic_energy": "Ti 61%, O 34%"}, {"frequency_cm-1": 361, "symmetry": "Eu (⊥ c)", "relative_intensity": 6, "raman_active": false, "kinetic_energy": "O 83%", "motion": "bends PO₃F groups"}, {"frequency_cm-1": 412, "symmetry": "A2u (∥ c)", "relative_intensity": 5, "raman_active": false, "kinetic_energy": "Ti 77%"}, {"frequency_cm-1": 465, "symmetry": "A2u (∥ c)", "relative_intensity": 5, "raman_active": false, "kinetic_energy": "O 60%, P 25%", "motion": "bends PO₃F groups"}, {"frequency_cm-1": 897, "symmetry": "A2u (∥ c)", "relative_intensity": 7, "raman_active": false, "kinetic_energy": "F 58%, P 39%", "motion": "stretches P–F"}, {"frequency_cm-1": 1073, "symmetry": "Eu (⊥ c)", "relative_intensity": 100, "raman_active": false, "kinetic_energy": "O 58%, P 41%", "motion": "stretches P–O antisymmetrically"}, {"frequency_cm-1": 1093, "symmetry": "A2u (∥ c)", "relative_intensity": 11, "raman_active": false, "kinetic_energy": "O 93%", "motion": "stretches P–O symmetrically"}, {"frequency_cm-1": 1171, "symmetry": "A1g", "relative_intensity": null, "raman_active": true, "kinetic_energy": "O 89%", "motion": "stretches P–O symmetrically"}], "all_absorbing_lines_cm-1": [183, 284, 361, 412, 465, 603, 897, 1073, 1093], "their_relative_intensities": [3, 34, 6, 5, 5, 2, 7, 100, 11]}}, "ground_state": {"method": "r²SCAN+rVV10", "program": "dft", "energy_above_hull_meV_per_atom": 0, "magnetic_order": "none"}, "notes_on_the_results": {"notes": ["No line or strength counts as a value, since the structure is unstable.", "The Born charges, as means over directions and each element's atoms, are 5.93 for Ti, 4.70 for P, −2.20 for O and −1.07 for F.", "An imaginary frequency means that in r²SCAN+rVV10 the crystal would distort along that vibration. Moving the atoms along the vibration at 45i cm⁻¹ would lower the space group to P-3."]}, "run_times": {"this_property": ["r²SCAN+rVV10 finite-difference Γ-point phonons with their ground state (11 atoms, 5×5×5 k-mesh): 1.8 min on 16 vCPUs (AMD EPYC).", "r²SCAN DFPT permittivity and Born charges with their ground state (11 atoms, 5×5×5 k-mesh, 6×6×6 k-mesh for the field's response in a reduced basis): 35 s on 16 vCPUs (AMD EPYC).", "Together these used 38 vCPU-minutes."]}}